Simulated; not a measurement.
{"formula": "Hf6Sn2As", "space_group": "P-62m", "property": "Bader charges", "method": {"name": "r²SCAN, with Bader's analysis of the density", "program": "our DFT code", "known_error": "In our tests on over 100 crystals, our DFT code's and VASP's mean charges of an element differed by 0.01 e in the median, and by about 0.3 e at most, in perchlorates, where our DFT code's match a calculation with all the electrons."}, "notes": ["Sites are numbered by element in the order of the structure's list, and are given only where an element's atoms differ by 0.05 e or more.", "A Bader charge is not an oxidation state: in a salt it's usually smaller, and in an alloy it also counts how the atoms share the space.", "Our own script averages the atoms' charges, and gives any maximum of the density on a bond between two like atoms of a non-metal or metalloid to those atoms.", "Electrons between the atoms, as in an electride, count as an atom's unless the density has a maximum there.", "The values leave out spin–orbit coupling."], "structure": {"cell": {"a": 7.559, "c": 3.813}, "sites": [["Hf", "3f", 0.2489, 0, 0], ["Hf", "3g", 0.6059, 0, 0.5], ["Sn", "2c", "1/3", "2/3", 0], ["As", "1b", 0, 0, 0.5]], "relaxed_in": "r²SCAN", "starting_structure": "a calculated one from the Alexandria database"}, "values": {"mean_charges_e": {"Hf": 0.93, "Sn": -1.75, "As": -2.05}, "charges_of_unlike_sites_e": {"Hf1": 0.86, "Hf2": 1.0}, "mean_basin_volumes_Å3": {"Hf": 18.0, "Sn": 28.7, "As": 23.1}}, "ground_state": {"method": "r²SCAN", "program": "our DFT code", "energy_above_hull_meV_per_atom": 0, "magnetic_order": "none"}, "run_times": {"this_property": ["Our DFT code, r²SCAN single point with Bader charges (9 atoms, 637 k-points): 48 s on 4 vCPUs (AMD EPYC)."]}}